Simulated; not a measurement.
{"formula": "LiAl3", "space_group": "Pm-3m", "property": "the elastic constants, and the bulk, shear and Young's moduli", "method": {"name": "small strains, starting from the crystal as relaxed in BEEF-vdW", "program": "VASP 6.6.1", "run_in": "BEEF-vdW", "as_run": ["VASP strained the relaxed crystal, in BEEF-vdW."], "in_general": "The cell is strained slightly along each independent direction, its atoms are relaxed, and the elastic constants are read from the stresses, in the ground state's own method and magnetic order. The moduli are Hill's means for a dense polycrystal at 0 K. They say how a perfect crystal gives at first, and nothing of when it yields or breaks. Our DFT code, VASP or ABINIT gives the forces and stresses, and our own scripts fit the constants to them. Outside our DFT code they also relax the atoms, and they correct VASP's stress for its cutoff."}, "notes": ["VASP strained the relaxed crystal, in BEEF-vdW."], "structure": {"cell": {"a": 4.009}, "sites": [["Li", "1a", 0, 0, 0], ["Al", "3c", 0, 0.5, 0.5]], "relaxed_in": "BEEF-vdW", "starting_structure": "a calculated one from the Materials Project"}, "values": {"bulk_modulus_in_GPa": 68, "shear_modulus_in_GPa": 46, "Young's_modulus_in_GPa": 112}, "notes_on_the_results": {"notes": ["Elastic constants in GPa (atoms relaxed under strains of about 2%): C₁₁ = 139, C₁₂ = 32.3, C₄₄ = 41.5.", "A polycrystal, by Hill's mean: bulk modulus 68.0 GPa, shear modulus 45.9 GPa, Young's modulus 112 GPa, Poisson's ratio 0.22."]}, "run_times": {"this_calculation": ["The learned potential PET-OMat, finite-difference Hessian to precondition DFT's relaxation, 2 runs (4 atoms): 1 s each on 4 vCPUs (AMD EPYC).", "VASP, BEEF-vdW relaxation in a fixed cell for the elastic constants, 2 runs (4 atoms, 18×18×18 k-mesh, 1 step): 55 to 73 s each on 16 vCPUs (AMD EPYC).", "Together these used 34 vCPU-minutes."]}}